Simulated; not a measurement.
{"formula": "LiBaAgGeS4", "space_group": "I-4", "property": "refractive index and optical absorption", "method": {"name": "r²SCAN by independent particles, moved to HSE06's gap, without excitons, local fields, phonons or spin–orbit coupling", "program": "dft", "known_error": "In our tests on 54 crystals with direct gaps over 1.2 eV, it missed the refractive index measured below the gap by 3% on average, while Abbe numbers were about a quarter too high, and absorption near the edge was often only half the measured."}, "notes": ["The onsets share the error of HSE06's gap. In our tests on 80 compounds of Cu or Ag, HSE06 missed the measured gap by 0.35 eV on average, and was usually too narrow.", "Coordinates of k are in the reciprocal axes of the conventional cell.", "The remaining notes are on the crystal's structure and ground state.", "r²SCAN puts Cu's and Ag's filled d levels too high, so such a compound's gap is typically 0.6 to 1.1 eV too narrow, and can close."], "structure": {"cell": {"a": 6.73, "c": 8.157}, "sites": [["Li", "2a", 0, 0, 0], ["Ag", "2b", 0, 0, 0.5], ["Ba", "2c", 0, 0.5, 0.25], ["Ge", "2d", 0, 0.5, 0.75], ["S", "8g", 0.1832, 0.3025, 0.9068]], "relaxed_in": "r²SCAN", "starting_structure": "a calculated one from the Open Quantum Materials Database"}, "values": {"refractive_index_at_long_wavelengths": 2.25, "electronic_permittivity": 5.08, "refractive_index_at_589_nm": 2.35, "refractive_index_at_589_nm_by_polarisation": {"across c": 2.38, "along c": 2.29}, "birefringence_at_long_wavelengths": 0.078, "birefringence_at_589_nm": 0.094, "abbe_number": null, "onset_of_direct_absorption_at_1_per_μm_eV": 3.62, "onset_above_band_gap_eV": 1.08, "onset_of_direct_absorption_at_10_per_μm_eV": 3.76, "direct_absorption_at_589_nm_per_μm": 0, "efficiency_of_an_ideal_solar_cell_0.5_μm_thick_by_direct_absorption_percent": 1.2}, "ground_state": {"method": "r²SCAN", "program": "dft", "energy_above_hull_meV_per_atom": 0, "magnetic_order": "none"}, "notes_on_the_results": {"notes": ["Every transition is moved up by 0.70 eV, which makes the least direct gap 2.55 eV, as in HSE06. That is also its band gap.", "The transition across r²SCAN's least direct gap, at the zone-boundary point k = (0, 0, 1), is forbidden or nearly so: its Kane energy 2|p|²/m is under 0.01 eV. The first transition at that point whose mean Kane energy is 1 eV or more lies 2.16 eV higher.", "Direct absorption that is under 1 per μm, but can still matter in a thick piece, begins at the least direct gap of 2.55 eV.", "Some polarisation reaches 1 per μm at 3.59 eV, and at 3.69 eV all of them do, a spread of 0.10 eV. By axis, it is first reached at 3.59 eV across c and 3.69 eV along c.", "Up to 10 eV, the mean ε₂, smoothed by 0.1 eV, has peaks of 1.6 at 3.9 eV, 5.2 at 4.8 eV, 8.4 at 7.0 eV and 8.3 at 7.8 eV.", "The mean index rises by 0.0809 from 656 to 486 nm, for an Abbe number of 16.8, which doesn't count, since the crystal absorbs at or near those wavelengths.", "Sunlight (AM1.5G) offers 5.7 mA/cm² above the band gap of 2.55 eV, of which a film 500 nm thick on a mirror, with no reflection at its front, absorbs 0.6. With only the radiative loss of a perfect absorber with that gap, a film's efficiency would be 1.2%."]}, "run_times": {"this_property": ["HSE06 single point (8 atoms, 4×4×4 k-mesh): 16 s on 16 vCPUs (Intel Xeon).", "r²SCAN single point with independent-particle optics (8 atoms, 108 k-points, 75 bands, k·p interpolation between the k-points): 54 s on 4 vCPUs (Intel Xeon).", "r²SCAN single point with independent-particle optics (8 atoms, 108 k-points, 1 k-point for the optics, 20 empty bands): 25 s on 4 vCPUs (Intel Xeon).", "Together these used 9.5 vCPU-minutes."]}}